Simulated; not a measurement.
{"formula": "WMnRhIr", "space_group": "Pmmm", "property": "a calculation that gave no result", "of": {"calculation": "magnetocrystalline anisotropy", "settings": {"functional": "r2SCAN", "self-consistent": false}}, "method": {"name": "magnetocrystalline anisotropy, for the crystal as relaxed in r²SCAN", "program": "dft"}, "notes": ["The remaining notes are on the crystal's structure and ground state.", "r²SCAN can give a metal moments that are too large, or that the real one lacks, and can choose the wrong order."], "structure": {"cell": {"a": 3.76, "b": 3.858, "c": 3.868}, "sites": [["W", "1a", 0, 0, 0], ["Mn", "1g", 0, 0.5, 0.5], ["Rh", "1d", 0.5, 0, 0.5], ["Ir", "1f", 0.5, 0.5, 0]], "relaxed_in": "r²SCAN", "starting_structure": "a calculated one from the Alexandria database"}, "ground_state": {"method": "r²SCAN", "program": "dft", "energy_above_hull_meV_per_atom": 138, "magnetic_order": "ferrimagnetic"}, "notes_on_the_results": {"notes": ["The anisotropy is not settled, since the finest k-mesh gives K = 0.77 MJ/m³, but only to within about 0.40. Spin–orbit coupling is added to the collinear state by second variation. In r²SCAN the spin moments within atomic spheres are W −0.63, Mn 3.00, Rh −0.09, Ir −0.07 μB. The net spin moment gives μ₀M = 0.42 T. The magnetic atoms are taken to be those of Mn. The finest k-mesh has 18,522 points, with 44 empty bands and a smearing of 0.1 eV."]}, "run_times": {"this_calculation": ["r²SCAN single point with force-theorem magnetic anisotropy (4 atoms, 686 k-points, spin-polarised): 75 s on 4 vCPUs (Intel Xeon).", "r²SCAN single point with force-theorem magnetic anisotropy, 2 runs (4 atoms, 686 k-points, spin-polarised): 43 s (5,488-point k-mesh for the non-self-consistent bands) and 2.0 min (18,522-point k-mesh for the non-self-consistent bands) on 16 vCPUs (AMD EPYC).", "pymatgen, Ewald sums of magnetic dipoles: 1 s on 4 vCPUs (Intel Xeon).", "Together these used 48 vCPU-minutes."]}}